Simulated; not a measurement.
{"material": "amorphous La₀.₉Sc₀.₁O₁.₀₉N₀.₂₇ on 4H-SiC", "family": "amorphous insulators on GaN and silicon carbide", "design": {"channel": "4H-SiC", "host": "La", "guest": "Sc", "share": 0.1, "nitrogen": 0.2}, "what": "one periodic stack of amorphous La₀.₉Sc₀.₁O₁.₀₉N₀.₂₇ and 4H-SiC(0001), with two interfaces", "formula": "La35Sc4C120H24N13O51Si120", "method": "Quenched from the melt with the learned potential PET-MAD, and partly relaxed in r²SCAN with the channel's inner planes held. The barriers use this stack's line-up, HSE06 edges for the channel, and dielectric-dependent PBE0 edges for the vibrating glass. The channel is two mirrored halves, whose backs are capped with hydrogen and face each other across a gap.", "check_against_measurements": {"summary": "Barriers for holes were compared with 18 photoemission values from three groups, mostly of simple oxides on GaN. A change of insulator within one group's values was 0.63 eV off, against 1.03 eV for predicting no change, but among the metal oxides alone it was hardly better than predicting no change. Barriers for electrons failed the same check (1.6 eV off, no better than no change), and oxynitrides, the interface's own dipole and the other properties are unchecked.", "properties": {"barrier for holes": {"bar": "missed, with an error in a change of 0.63 eV, where 0.5 was allowed and predicting no change gives 1.03", "least_change_taken_as_resolved": "0.65 eV"}}, "failed": {"barrier for electrons": "an error in a change of 1.63 eV, against a bar of 0.50 and 1.60 for predicting no change"}}, "known_limit": "Against 12 measured cases on GaN and SiC, ten of this method's conduction edges were within about 0.8 eV, as often high as low. MgO's was about 3 eV too low, and that of an oxide of Al and Ti 1.5 eV too high. So a change in the barrier for electrons between insulators was no better than predicting none.", "caveats": ["By our own rule, a cell is partly crystallised if its cations' strongest Bragg peak is over half a perfect crystal's. Glassy ones have 0.15 to 0.4 of it, and some lie between.", "The hybrid's gaps of these glasses can miss those of real films by about 2 eV either way. Silica's is 9.9 eV against a measured 8.9 (Afanas'ev and Stesmans, 2000), and MgO's barriers on GaN are 2.3 eV for holes and 0.1 for electrons, against a measured 1.2 and 2.8 (Supardan and colleagues, 2019)."], "quench_ps": 13.8, "partly_crystallised": false, "strongest_bragg_peak_of_the_cations": 0.374, "barriers_ev": {"electrons": -0.139, "holes": 0.482}, "r2scan_gap_at_one_k_point_ev": 1.56, "largest_force_left_ev_angstrom": 0.302, "structure_from_learned_potential": {"lattice_angstrom": [[9.228, 5.328, 0.0], [-9.228, 5.328, 0.0], [0.0, 0.0, 48.753]], "sites_fractional": [["Si", 0.9964, 0.4966, 0.5642], ["Si", 0.1631, 0.8286, 0.5614], ["Si", 0.0035, 1.0, 0.5623], ["Si", 0.166, 0.3362, 0.5629], ["Si", 0.3345, 0.6698, 0.5626], ["Si", 0.3336, 0.1726, 0.5639], ["Si", 0.4992, 0.5035, 0.5634], ["Si", 0.6775, 0.8368, 0.5612], ["Si", 0.5053, 0.006, 0.5659], ["Si", 0.6642, 0.3402, 0.563], ["Si", 0.8317, 0.6678, 0.5544], ["Si", 0.8377, 0.1678, 0.5629], ["C", 0.1652, 0.6638, 0.5494], ["C", 0.3336, 0.0015, 0.5512], ["C", 0.1674, 0.169, 0.5497], ["C", 0.3337, 0.5026, 0.5497], ["C", 0.5054, 0.8376, 0.5508], ["C", 0.4983, 0.3365, 0.5496], ["C", 0.6637, 0.6658, 0.5477], ["C", 0.8391, 0.0037, 0.5487], ["C", 0.6695, 0.1721, 0.5509], ["C", 0.8333, 0.5004, 0.5486], ["C", 0.0008, 0.835, 0.5477], ["C", 1.0, 0.3345, 0.5494], ["Si", 0.1665, 0.6656, 0.5108], ["Si", 0.3341, 0.0007, 0.5116], ["Si", 0.1669, 0.1673, 0.5109], ["Si", 0.3331, 0.5002, 0.5109], ["Si", 0.5008, 0.8347, 0.5113], ["Si", 0.4991, 0.3334, 0.5109], ["Si", 0.6652, 0.666, 0.5094], ["Si", 0.8346, 0.0014, 0.5104], ["Si", 0.6667, 0.1673, 0.5115], ["Si", 0.8334, 0.4992, 0.5099], ["Si", 0.0006, 0.8342, 0.5093], ["Si", 0.0, 0.3336, 0.5109], ["C", 0.1667, 0.5, 0.4977], ["C", 0.3333, 0.8333, 0.4977], ["C", 0.1667, 1.0, 0.4977], ["C", 0.3333, 0.3333, 0.4977], ["C", 0.5, 0.6667, 0.4977], ["C", 0.5, 0.1667, 0.4977], ["C", 0.6667, 0.5, 0.4977], ["C", 0.8333, 0.8333, 0.4977], ["C", 0.6667, 1.0, 0.4977], ["C", 0.8333, 0.3333, 0.4977], ["C", 0.0, 0.6667, 0.4977], ["C", 0.0, 0.1667, 0.4977], ["Si", 0.1667, 0.5, 0.4588], ["Si", 0.3333, 0.8333, 0.4588], ["Si", 0.1667, 1.0, 0.4588], ["Si", 0.3333, 0.3333, 0.4588], ["Si", 0.5, 0.6667, 0.4588], ["Si", 0.5, 0.1667, 0.4588], ["Si", 0.6667, 0.5, 0.4588], ["Si", 0.8333, 0.8333, 0.4588], ["Si", 0.6667, 1.0, 0.4588], ["Si", 0.8333, 0.3333, 0.4588], ["Si", 0.0, 0.6667, 0.4588], ["Si", 0.0, 0.1667, 0.4588], ["C", 0.1667, 0.6667, 0.4459], ["C", 0.3333, 0.0, 0.4459], ["C", 0.1667, 0.1667, 0.4459], ["C", 0.3333, 0.5, 0.4459], ["C", 0.5, 0.8333, 0.4459], ["C", 0.5, 0.3333, 0.4459], ["C", 0.6667, 0.6667, 0.4459], ["C", 0.8333, 0.0, 0.4459], ["C", 0.6667, 0.1667, 0.4459], ["C", 0.8333, 0.5, 0.4459], ["C", 0.0, 0.8333, 0.4459], ["C", 0.0, 0.3333, 0.4459], ["Si", 0.1667, 0.6667, 0.4072], ["Si", 0.3333, 0.0, 0.4072], ["Si", 0.1667, 0.1667, 0.4072], ["Si", 0.3333, 0.5, 0.4072], ["Si", 0.5, 0.8333, 0.4072], ["Si", 0.5, 0.3333, 0.4072], ["Si", 0.6667, 0.6667, 0.4072], ["Si", 0.8333, 0.0, 0.4072], ["Si", 0.6667, 0.1667, 0.4072], ["Si", 0.8333, 0.5, 0.4072], ["Si", 0.0, 0.8333, 0.4072], ["Si", 0.0, 0.3333, 0.4072], ["C", 1.0, 0.5, 0.3944], ["C", 0.1667, 0.8333, 0.3944], ["C", 0.0, 0.0, 0.3944], ["C", 0.1667, 0.3333, 0.3944], ["C", 0.3333, 0.6667, 0.3944], ["C", 0.3333, 0.1667, 0.3944], ["C", 0.5, 0.5, 0.3944], ["C", 0.6667, 0.8333, 0.3944], ["C", 0.5, 1.0, 0.3944], ["C", 0.6667, 0.3333, 0.3944], ["C", 0.8333, 0.6667, 0.3944], ["C", 0.8333, 0.1667, 0.3944], ["Si", 1.0, 0.5, 0.3555], ["Si", 0.1667, 0.8333, 0.3555], ["Si", 0.0, 0.0, 0.3555], ["Si", 0.1667, 0.3333, 0.3555], ["Si", 0.3333, 0.6667, 0.3555], ["Si", 0.3333, 0.1667, 0.3555], ["Si", 0.5, 0.5, 0.3555], ["Si", 0.6667, 0.8333, 0.3555], ["Si", 0.5, 1.0, 0.3555], ["Si", 0.6667, 0.3333, 0.3555], ["Si", 0.8333, 0.6667, 0.3555], ["Si", 0.8333, 0.1667, 0.3555], ["C", 0.1667, 0.6667, 0.3426], ["C", 0.3333, 0.0, 0.3426], ["C", 0.1667, 0.1667, 0.3426], ["C", 0.3333, 0.5, 0.3426], ["C", 0.5, 0.8333, 0.3426], ["C", 0.5, 0.3333, 0.3426], ["C", 0.6667, 0.6667, 0.3426], ["C", 0.8333, 0.0, 0.3426], ["C", 0.6667, 0.1667, 0.3426], ["C", 0.8333, 0.5, 0.3426], ["C", 0.0, 0.8333, 0.3426], ["C", 0.0, 0.3333, 0.3426], ["H", 0.1667, 0.6667, 0.3206], ["H", 0.3333, 0.0, 0.3206], ["H", 0.1667, 0.1667, 0.3206], ["H", 0.3333, 0.5, 0.3206], ["H", 0.5, 0.8333, 0.3206], ["H", 0.5, 0.3333, 0.3206], ["H", 0.6667, 0.6667, 0.3206], ["H", 0.8333, 0.0, 0.3206], ["H", 0.6667, 0.1667, 0.3206], ["H", 0.8333, 0.5, 0.3206], ["H", 0.0, 0.8333, 0.3206], ["H", 0.0, 0.3333, 0.3206], ["Si", 0.9993, 0.5042, 0.009], ["Si", 0.1699, 0.8363, 0.9999], ["Si", 0.0017, 0.0014, 0.9995], ["Si", 0.1686, 0.3303, 0.0006], ["Si", 0.3196, 0.6545, 0.9985], ["Si", 0.3348, 0.1653, 0.9986], ["Si", 0.4971, 0.4997, 0.9994], ["Si", 0.6647, 0.8304, 0.9998], ["Si", 0.4988, 0.9958, 0.9994], ["Si", 0.6675, 0.3382, 0.9984], ["Si", 0.8427, 0.6745, 0.9974], ["Si", 0.8304, 0.1683, 0.9981], ["C", 0.1667, 0.6706, 0.0144], ["C", 0.3355, 0.0006, 0.0127], ["C", 0.1674, 0.1649, 0.0128], ["C", 0.3312, 0.4974, 0.0133], ["C", 0.4948, 0.8263, 0.0119], ["C", 0.4993, 0.3338, 0.0122], ["C", 0.6691, 0.6659, 0.0117], ["C", 0.8328, 0.0012, 0.0119], ["C", 0.6654, 0.1675, 0.012], ["C", 0.8319, 0.5036, 0.0134], ["C", 0.0036, 0.8374, 0.0128], ["C", 0.0004, 0.3344, 0.0125], ["Si", 0.1678, 0.6685, 0.0528], ["Si", 0.334, 0.0007, 0.0513], ["Si", 0.1674, 0.1661, 0.0515], ["Si", 0.3336, 0.4998, 0.0516], ["Si", 0.499, 0.8317, 0.051], ["Si", 0.4995, 0.333, 0.051], ["Si", 0.6673, 0.6666, 0.0509], ["Si", 0.8328, 1.0, 0.0511], ["Si", 0.6659, 0.1664, 0.0509], ["Si", 0.8321, 0.5009, 0.0523], ["Si", 0.0004, 0.8343, 0.0513], ["Si", 0.9998, 0.3325, 0.0522], ["C", 0.1667, 0.5, 0.0644], ["C", 0.3333, 0.8333, 0.0644], ["C", 0.1667, 1.0, 0.0644], ["C", 0.3333, 0.3333, 0.0644], ["C", 0.5, 0.6667, 0.0644], ["C", 0.5, 0.1667, 0.0644], ["C", 0.6667, 0.5, 0.0644], ["C", 0.8333, 0.8333, 0.0644], ["C", 0.6667, 1.0, 0.0644], ["C", 0.8333, 0.3333, 0.0644], ["C", 0.0, 0.6667, 0.0644], ["C", 0.0, 0.1667, 0.0644], ["Si", 0.1667, 0.5, 0.1033], ["Si", 0.3333, 0.8333, 0.1033], ["Si", 0.1667, 1.0, 0.1033], ["Si", 0.3333, 0.3333, 0.1033], ["Si", 0.5, 0.6667, 0.1033], ["Si", 0.5, 0.1667, 0.1033], ["Si", 0.6667, 0.5, 0.1033], ["Si", 0.8333, 0.8333, 0.1033], ["Si", 0.6667, 1.0, 0.1033], ["Si", 0.8333, 0.3333, 0.1033], ["Si", 0.0, 0.6667, 0.1033], ["Si", 0.0, 0.1667, 0.1033], ["C", 0.1667, 0.6667, 0.1162], ["C", 0.3333, 0.0, 0.1162], ["C", 0.1667, 0.1667, 0.1162], ["C", 0.3333, 0.5, 0.1162], ["C", 0.5, 0.8333, 0.1162], ["C", 0.5, 0.3333, 0.1162], ["C", 0.6667, 0.6667, 0.1162], ["C", 0.8333, 0.0, 0.1162], ["C", 0.6667, 0.1667, 0.1162], ["C", 0.8333, 0.5, 0.1162], ["C", 0.0, 0.8333, 0.1162], ["C", 0.0, 0.3333, 0.1162], ["Si", 0.1667, 0.6667, 0.1549], ["Si", 0.3333, 0.0, 0.1549], ["Si", 0.1667, 0.1667, 0.1549], ["Si", 0.3333, 0.5, 0.1549], ["Si", 0.5, 0.8333, 0.1549], ["Si", 0.5, 0.3333, 0.1549], ["Si", 0.6667, 0.6667, 0.1549], ["Si", 0.8333, 0.0, 0.1549], ["Si", 0.6667, 0.1667, 0.1549], ["Si", 0.8333, 0.5, 0.1549], ["Si", 0.0, 0.8333, 0.1549], ["Si", 0.0, 0.3333, 0.1549], ["C", 1.0, 0.5, 0.1677], ["C", 0.1667, 0.8333, 0.1677], ["C", 0.0, 0.0, 0.1677], ["C", 0.1667, 0.3333, 0.1677], ["C", 0.3333, 0.6667, 0.1677], ["C", 0.3333, 0.1667, 0.1677], ["C", 0.5, 0.5, 0.1677], ["C", 0.6667, 0.8333, 0.1677], ["C", 0.5, 1.0, 0.1677], ["C", 0.6667, 0.3333, 0.1677], ["C", 0.8333, 0.6667, 0.1677], ["C", 0.8333, 0.1667, 0.1677], ["Si", 1.0, 0.5, 0.2066], ["Si", 0.1667, 0.8333, 0.2066], ["Si", 0.0, 0.0, 0.2066], ["Si", 0.1667, 0.3333, 0.2066], ["Si", 0.3333, 0.6667, 0.2066], ["Si", 0.3333, 0.1667, 0.2066], ["Si", 0.5, 0.5, 0.2066], ["Si", 0.6667, 0.8333, 0.2066], ["Si", 0.5, 1.0, 0.2066], ["Si", 0.6667, 0.3333, 0.2066], ["Si", 0.8333, 0.6667, 0.2066], ["Si", 0.8333, 0.1667, 0.2066], ["C", 0.1667, 0.6667, 0.2195], ["C", 0.3333, 0.0, 0.2195], ["C", 0.1667, 0.1667, 0.2195], ["C", 0.3333, 0.5, 0.2195], ["C", 0.5, 0.8333, 0.2195], ["C", 0.5, 0.3333, 0.2195], ["C", 0.6667, 0.6667, 0.2195], ["C", 0.8333, 0.0, 0.2195], ["C", 0.6667, 0.1667, 0.2195], ["C", 0.8333, 0.5, 0.2195], ["C", 0.0, 0.8333, 0.2195], ["C", 0.0, 0.3333, 0.2195], ["H", 0.1667, 0.6667, 0.2415], ["H", 0.3333, 0.0, 0.2415], ["H", 0.1667, 0.1667, 0.2415], ["H", 0.3333, 0.5, 0.2415], ["H", 0.5, 0.8333, 0.2415], ["H", 0.5, 0.3333, 0.2415], ["H", 0.6667, 0.6667, 0.2415], ["H", 0.8333, 0.0, 0.2415], ["H", 0.6667, 0.1667, 0.2415], ["H", 0.8333, 0.5, 0.2415], ["H", 0.0, 0.8333, 0.2415], ["H", 0.0, 0.3333, 0.2415], ["O", 0.8496, 0.6577, 0.8986], ["La", 0.0235, 0.1419, 0.6271], ["N", 0.119, 0.8126, 0.7114], ["N", 0.2746, 0.6233, 0.9649], ["N", 0.9723, 0.4865, 0.5989], ["O", 0.4996, 0.9852, 0.9659], ["La", 0.8033, 0.43, 0.8769], ["La", 0.223, 0.0561, 0.6936], ["N", 0.5132, 0.0139, 0.601], ["O", 0.6354, 0.1636, 0.8548], ["O", 0.3163, 0.0845, 0.8334], ["O", 0.4302, 0.5376, 0.7668], ["N", 0.8511, 0.1734, 0.723], ["N", 0.4003, 0.8963, 0.894], ["O", 0.5085, 0.5215, 0.5964], ["Sc", 0.8326, 0.6293, 0.8129], ["O", 0.0019, 0.037, 0.6723], ["La", 0.6346, 0.1812, 0.9367], ["N", 0.0257, 0.0168, 0.7735], ["La", 0.5532, 0.8231, 0.6221], ["O", 0.1572, 0.3179, 0.9672], ["La", 0.0323, 0.8104, 0.7563], ["O", 0.9943, 0.3068, 0.785], ["O", 0.9507, 0.3585, 0.6587], ["O", 0.0959, 0.7008, 0.6476], ["O", 0.5556, 0.308, 0.9028], ["Sc", 0.6079, 0.9908, 0.878], ["La", 0.7388, 0.8492, 0.6828], ["N", 0.7759, 0.991, 0.9041], ["O", 0.4834, 0.5005, 0.9659], ["O", 0.0433, 0.4571, 0.8642], ["La", 0.8715, 0.3611, 0.7511], ["La", 0.0613, 0.0065, 0.8211], ["O", 0.5061, 0.6463, 0.8992], ["N", 0.3047, 0.6515, 0.8284], ["La", 0.3214, 0.8759, 0.8113], ["Sc", 0.4768, 0.1288, 0.7549], ["La", 0.8965, 0.6475, 0.6151], ["O", 0.5845, 0.8923, 0.7127], ["O", 0.1779, 0.4129, 0.9116], ["O", 0.6185, 0.8779, 0.8473], ["La", 0.9654, 0.5931, 0.6851], ["La", 0.6772, 0.5435, 0.9368], ["O", 0.7702, 0.7488, 0.7262], ["La", 0.0544, 0.8599, 0.935], ["La", 0.5479, 0.2934, 0.8159], ["O", 0.8621, 0.8031, 0.8348], ["La", 0.3673, 0.0986, 0.8809], ["O", 0.1749, 0.1072, 0.9023], ["O", 0.9731, 0.1469, 0.8404], ["N", 0.315, 0.9056, 0.7658], ["O", 0.6521, 0.3169, 0.7305], ["La", 0.9976, 0.2215, 0.8857], ["O", 0.3349, 0.1845, 0.5975], ["O", 0.8624, 0.3218, 0.9098], ["La", 0.4537, 0.7749, 0.9388], ["O", 0.6315, 0.1785, 0.7859], ["La", 0.3255, 0.7923, 0.7263], ["O", 0.0654, 0.7388, 0.8071], ["O", 0.1363, 0.8104, 0.5942], ["La", 0.4671, 0.4047, 0.637], ["La", 0.3101, 0.9879, 0.622], ["O", 0.0006, 0.0025, 0.9651], ["O", 0.7105, 0.831, 0.5935], ["N", 0.8398, 0.1806, 0.9631], ["O", 0.7648, 0.4998, 0.6507], ["Sc", 0.8297, 0.0051, 0.9465], ["O", 0.2317, 0.25, 0.7199], ["La", 0.0653, 0.2955, 0.6933], ["O", 0.8185, 0.4463, 0.8274], ["O", 0.6517, 0.9046, 0.7879], ["O", 0.5743, 0.6695, 0.656], ["O", 0.6114, 0.532, 0.8247], ["O", 0.6665, 0.8325, 0.9656], ["La", 0.786, 0.9587, 0.7486], ["O", 0.8476, 0.1602, 0.5965], ["La", 0.6029, 0.5098, 0.7431], ["La", 0.036, 0.4282, 0.9475], ["O", 0.8016, 0.5801, 0.7721], ["O", 0.1612, 0.3393, 0.5962], ["O", 0.6936, 0.0177, 0.6559], ["O", 0.3299, 0.1631, 0.9652], ["O", 0.425, 0.0426, 0.7157], ["La", 0.7601, 0.1, 0.8163], ["O", 0.2276, 0.3516, 0.6518], ["O", 0.4238, 0.2649, 0.7733], ["O", 0.3343, 0.6749, 0.5963], ["N", 0.8682, 0.6881, 0.9629], ["La", 0.7322, 0.7717, 0.8763], ["O", 0.6667, 0.3694, 0.596], ["N", 0.6825, 0.3624, 0.9642], ["O", 0.1798, 0.8343, 0.9668], ["La", 0.5164, 0.6744, 0.8074], ["La", 0.6454, 0.1267, 0.6948], ["La", 0.7498, 0.2617, 0.6257], ["O", 0.0124, 0.9858, 0.5954], ["La", 0.0614, 0.4909, 0.8181], ["O", 0.3994, 0.1587, 0.6579], ["La", 0.2986, 0.6305, 0.8769], ["La", 0.3094, 0.3132, 0.9343], ["O", 0.0675, 0.5, 0.7182], ["La", 0.2023, 0.2758, 0.7641], ["La", 0.1599, 0.5209, 0.628]]}, "structure_after_r2scan": {"lattice_angstrom": [[9.228, 5.328, 0.0], [-9.228, 5.328, 0.0], [0.0, 0.0, 48.753]], "sites_fractional": [["Si", 0.9951, 0.4937, 0.564], ["Si", 0.162, 0.8258, 0.5609], ["Si", 0.0021, 0.9988, 0.5622], ["Si", 0.1644, 0.3314, 0.5632], ["Si", 0.3299, 0.6644, 0.5627], ["Si", 0.3315, 0.1686, 0.5634], ["Si", 0.4964, 0.5009, 0.5627], ["Si", 0.6769, 0.835, 0.5615], ["Si", 0.5036, 0.0013, 0.5661], ["Si", 0.6612, 0.3385, 0.5633], ["Si", 0.8308, 0.6663, 0.5519], ["Si", 0.8363, 0.1655, 0.5624], ["C", 0.1632, 0.6615, 0.5491], ["C", 0.3326, 0.9985, 0.5511], ["C", 0.1663, 0.1661, 0.5495], ["C", 0.3307, 0.4991, 0.5495], ["C", 0.5031, 0.8331, 0.5512], ["C", 0.4968, 0.3341, 0.5495], ["C", 0.6635, 0.6644, 0.5478], ["C", 0.8372, 0.0014, 0.5486], ["C", 0.6676, 0.1702, 0.5513], ["C", 0.8315, 0.499, 0.5491], ["C", 0.9993, 0.833, 0.5477], ["C", 0.9993, 0.3321, 0.5494], ["Si", 0.1665, 0.6649, 0.5107], ["Si", 0.3342, 0.9999, 0.5116], ["Si", 0.1665, 0.1671, 0.5109], ["Si", 0.3322, 0.4991, 0.5109], ["Si", 0.5006, 0.834, 0.5116], ["Si", 0.4985, 0.3326, 0.5109], ["Si", 0.6647, 0.6658, 0.5091], ["Si", 0.8344, 0.0013, 0.5104], ["Si", 0.6661, 0.1669, 0.5116], ["Si", 0.8333, 0.4988, 0.5096], ["Si", 0.0007, 0.8343, 0.509], ["Si", 0.0005, 0.3334, 0.511], ["C", 0.1667, 0.5, 0.4977], ["C", 0.3333, 0.8333, 0.4977], ["C", 0.1667, 1.0, 0.4977], ["C", 0.3333, 0.3333, 0.4977], ["C", 0.5, 0.6667, 0.4977], ["C", 0.5, 0.1667, 0.4977], ["C", 0.6667, 0.5, 0.4977], ["C", 0.8333, 0.8333, 0.4977], ["C", 0.6667, 1.0, 0.4977], ["C", 0.8333, 0.3333, 0.4977], ["C", 0.0, 0.6667, 0.4977], ["C", 0.0, 0.1667, 0.4977], ["Si", 0.1667, 0.5, 0.4588], ["Si", 0.3333, 0.8333, 0.4588], ["Si", 0.1667, 1.0, 0.4588], ["Si", 0.3333, 0.3333, 0.4588], ["Si", 0.5, 0.6667, 0.4588], ["Si", 0.5, 0.1667, 0.4588], ["Si", 0.6667, 0.5, 0.4588], ["Si", 0.8333, 0.8333, 0.4588], ["Si", 0.6667, 1.0, 0.4588], ["Si", 0.8333, 0.3333, 0.4588], ["Si", 0.0, 0.6667, 0.4588], ["Si", 0.0, 0.1667, 0.4588], ["C", 0.1667, 0.6667, 0.4459], ["C", 0.3333, 0.0, 0.4459], ["C", 0.1667, 0.1667, 0.4459], ["C", 0.3333, 0.5, 0.4459], ["C", 0.5, 0.8333, 0.4459], ["C", 0.5, 0.3333, 0.4459], ["C", 0.6667, 0.6667, 0.4459], ["C", 0.8333, 0.0, 0.4459], ["C", 0.6667, 0.1667, 0.4459], ["C", 0.8333, 0.5, 0.4459], ["C", 0.0, 0.8333, 0.4459], ["C", 0.0, 0.3333, 0.4459], ["Si", 0.1667, 0.6667, 0.4072], ["Si", 0.3333, 0.0, 0.4072], ["Si", 0.1667, 0.1667, 0.4072], ["Si", 0.3333, 0.5, 0.4072], ["Si", 0.5, 0.8333, 0.4072], ["Si", 0.5, 0.3333, 0.4072], ["Si", 0.6667, 0.6667, 0.4072], ["Si", 0.8333, 0.0, 0.4072], ["Si", 0.6667, 0.1667, 0.4072], ["Si", 0.8333, 0.5, 0.4072], ["Si", 0.0, 0.8333, 0.4072], ["Si", 0.0, 0.3333, 0.4072], ["C", 1.0, 0.5, 0.3944], ["C", 0.1667, 0.8333, 0.3944], ["C", 0.0, 0.0, 0.3944], ["C", 0.1667, 0.3333, 0.3944], ["C", 0.3333, 0.6667, 0.3944], ["C", 0.3333, 0.1667, 0.3944], ["C", 0.5, 0.5, 0.3944], ["C", 0.6667, 0.8333, 0.3944], ["C", 0.5, 1.0, 0.3944], ["C", 0.6667, 0.3333, 0.3944], ["C", 0.8333, 0.6667, 0.3944], ["C", 0.8333, 0.1667, 0.3944], ["Si", 1.0, 0.5, 0.3555], ["Si", 0.1667, 0.8333, 0.3555], ["Si", 0.0, 0.0, 0.3555], ["Si", 0.1667, 0.3333, 0.3555], ["Si", 0.3333, 0.6667, 0.3555], ["Si", 0.3333, 0.1667, 0.3555], ["Si", 0.5, 0.5, 0.3555], ["Si", 0.6667, 0.8333, 0.3555], ["Si", 0.5, 1.0, 0.3555], ["Si", 0.6667, 0.3333, 0.3555], ["Si", 0.8333, 0.6667, 0.3555], ["Si", 0.8333, 0.1667, 0.3555], ["C", 0.1667, 0.6667, 0.3426], ["C", 0.3333, 0.0, 0.3426], ["C", 0.1667, 0.1667, 0.3426], ["C", 0.3333, 0.5, 0.3426], ["C", 0.5, 0.8333, 0.3426], ["C", 0.5, 0.3333, 0.3426], ["C", 0.6667, 0.6667, 0.3426], ["C", 0.8333, 0.0, 0.3426], ["C", 0.6667, 0.1667, 0.3426], ["C", 0.8333, 0.5, 0.3426], ["C", 0.0, 0.8333, 0.3426], ["C", 0.0, 0.3333, 0.3426], ["H", 0.1667, 0.6667, 0.3206], ["H", 0.3333, 0.0, 0.3206], ["H", 0.1667, 0.1667, 0.3206], ["H", 0.3333, 0.5, 0.3206], ["H", 0.5, 0.8333, 0.3206], ["H", 0.5, 0.3333, 0.3206], ["H", 0.6667, 0.6667, 0.3206], ["H", 0.8333, 0.0, 0.3206], ["H", 0.6667, 0.1667, 0.3206], ["H", 0.8333, 0.5, 0.3206], ["H", 0.0, 0.8333, 0.3206], ["H", 0.0, 0.3333, 0.3206], ["Si", 0.9993, 0.5026, 0.0094], ["Si", 0.1698, 0.835, 0.0003], ["Si", 0.0024, 0.9999, 0.9996], ["Si", 0.1698, 0.3291, 0.0007], ["Si", 0.3192, 0.6528, 0.9986], ["Si", 0.3351, 0.1638, 0.9989], ["Si", 0.4976, 0.4987, 0.9995], ["Si", 0.6643, 0.8288, 0.0], ["Si", 0.4978, 0.9934, 0.9994], ["Si", 0.6671, 0.336, 0.9984], ["Si", 0.8416, 0.6724, 0.9976], ["Si", 0.8307, 0.1664, 0.9982], ["C", 0.166, 0.6685, 0.0144], ["C", 0.3358, 0.9993, 0.0129], ["C", 0.1676, 0.1636, 0.013], ["C", 0.3318, 0.4964, 0.0133], ["C", 0.4947, 0.8251, 0.012], ["C", 0.4997, 0.3329, 0.0123], ["C", 0.6687, 0.6649, 0.0118], ["C", 0.8331, 0.9994, 0.0119], ["C", 0.6651, 0.1656, 0.0118], ["C", 0.8322, 0.5017, 0.0131], ["C", 0.0032, 0.8355, 0.0128], ["C", 0.0006, 0.3333, 0.0123], ["Si", 0.1676, 0.6682, 0.0529], ["Si", 0.334, 0.0006, 0.0513], ["Si", 0.1676, 0.1659, 0.0515], ["Si", 0.3339, 0.4996, 0.0515], ["Si", 0.4988, 0.8311, 0.0509], ["Si", 0.4995, 0.3326, 0.0509], ["Si", 0.6673, 0.6664, 0.0509], ["Si", 0.8327, 0.9995, 0.051], ["Si", 0.6655, 0.1657, 0.0508], ["Si", 0.832, 0.5006, 0.0523], ["Si", 0.0003, 0.8341, 0.0513], ["Si", 0.9998, 0.3325, 0.0523], ["C", 0.1667, 0.5, 0.0644], ["C", 0.3333, 0.8333, 0.0644], ["C", 0.1667, 1.0, 0.0644], ["C", 0.3333, 0.3333, 0.0644], ["C", 0.5, 0.6667, 0.0644], ["C", 0.5, 0.1667, 0.0644], ["C", 0.6667, 0.5, 0.0644], ["C", 0.8333, 0.8333, 0.0644], ["C", 0.6667, 1.0, 0.0644], ["C", 0.8333, 0.3333, 0.0644], ["C", 0.0, 0.6667, 0.0644], ["C", 0.0, 0.1667, 0.0644], ["Si", 0.1667, 0.5, 0.1033], ["Si", 0.3333, 0.8333, 0.1033], ["Si", 0.1667, 1.0, 0.1033], ["Si", 0.3333, 0.3333, 0.1033], ["Si", 0.5, 0.6667, 0.1033], ["Si", 0.5, 0.1667, 0.1033], ["Si", 0.6667, 0.5, 0.1033], ["Si", 0.8333, 0.8333, 0.1033], ["Si", 0.6667, 1.0, 0.1033], ["Si", 0.8333, 0.3333, 0.1033], ["Si", 0.0, 0.6667, 0.1033], ["Si", 0.0, 0.1667, 0.1033], ["C", 0.1667, 0.6667, 0.1162], ["C", 0.3333, 0.0, 0.1162], ["C", 0.1667, 0.1667, 0.1162], ["C", 0.3333, 0.5, 0.1162], ["C", 0.5, 0.8333, 0.1162], ["C", 0.5, 0.3333, 0.1162], ["C", 0.6667, 0.6667, 0.1162], ["C", 0.8333, 0.0, 0.1162], ["C", 0.6667, 0.1667, 0.1162], ["C", 0.8333, 0.5, 0.1162], ["C", 0.0, 0.8333, 0.1162], ["C", 0.0, 0.3333, 0.1162], ["Si", 0.1667, 0.6667, 0.1549], ["Si", 0.3333, 0.0, 0.1549], ["Si", 0.1667, 0.1667, 0.1549], ["Si", 0.3333, 0.5, 0.1549], ["Si", 0.5, 0.8333, 0.1549], ["Si", 0.5, 0.3333, 0.1549], ["Si", 0.6667, 0.6667, 0.1549], ["Si", 0.8333, 0.0, 0.1549], ["Si", 0.6667, 0.1667, 0.1549], ["Si", 0.8333, 0.5, 0.1549], ["Si", 0.0, 0.8333, 0.1549], ["Si", 0.0, 0.3333, 0.1549], ["C", 1.0, 0.5, 0.1677], ["C", 0.1667, 0.8333, 0.1677], ["C", 0.0, 0.0, 0.1677], ["C", 0.1667, 0.3333, 0.1677], ["C", 0.3333, 0.6667, 0.1677], ["C", 0.3333, 0.1667, 0.1677], ["C", 0.5, 0.5, 0.1677], ["C", 0.6667, 0.8333, 0.1677], ["C", 0.5, 1.0, 0.1677], ["C", 0.6667, 0.3333, 0.1677], ["C", 0.8333, 0.6667, 0.1677], ["C", 0.8333, 0.1667, 0.1677], ["Si", 1.0, 0.5, 0.2066], ["Si", 0.1667, 0.8333, 0.2066], ["Si", 0.0, 0.0, 0.2066], ["Si", 0.1667, 0.3333, 0.2066], ["Si", 0.3333, 0.6667, 0.2066], ["Si", 0.3333, 0.1667, 0.2066], ["Si", 0.5, 0.5, 0.2066], ["Si", 0.6667, 0.8333, 0.2066], ["Si", 0.5, 1.0, 0.2066], ["Si", 0.6667, 0.3333, 0.2066], ["Si", 0.8333, 0.6667, 0.2066], ["Si", 0.8333, 0.1667, 0.2066], ["C", 0.1667, 0.6667, 0.2195], ["C", 0.3333, 0.0, 0.2195], ["C", 0.1667, 0.1667, 0.2195], ["C", 0.3333, 0.5, 0.2195], ["C", 0.5, 0.8333, 0.2195], ["C", 0.5, 0.3333, 0.2195], ["C", 0.6667, 0.6667, 0.2195], ["C", 0.8333, 0.0, 0.2195], ["C", 0.6667, 0.1667, 0.2195], ["C", 0.8333, 0.5, 0.2195], ["C", 0.0, 0.8333, 0.2195], ["C", 0.0, 0.3333, 0.2195], ["H", 0.1667, 0.6667, 0.2415], ["H", 0.3333, 0.0, 0.2415], ["H", 0.1667, 0.1667, 0.2415], ["H", 0.3333, 0.5, 0.2415], ["H", 0.5, 0.8333, 0.2415], ["H", 0.5, 0.3333, 0.2415], ["H", 0.6667, 0.6667, 0.2415], ["H", 0.8333, 0.0, 0.2415], ["H", 0.6667, 0.1667, 0.2415], ["H", 0.8333, 0.5, 0.2415], ["H", 0.0, 0.8333, 0.2415], ["H", 0.0, 0.3333, 0.2415], ["O", 0.8565, 0.6466, 0.8989], ["La", 0.9786, 0.0953, 0.6303], ["N", 0.1379, 0.8028, 0.7112], ["N", 0.2727, 0.6213, 0.9649], ["N", 0.9656, 0.4801, 0.5985], ["O", 0.4985, 0.9795, 0.9659], ["La", 0.809, 0.4158, 0.8766], ["La", 0.2267, 0.0345, 0.691], ["N", 0.5111, 0.006, 0.6014], ["O", 0.6374, 0.1454, 0.8542], ["O", 0.3187, 0.0618, 0.8344], ["O", 0.4325, 0.5097, 0.7652], ["N", 0.8676, 0.1553, 0.7231], ["N", 0.4038, 0.8798, 0.8932], ["O", 0.5032, 0.5211, 0.5956], ["Sc", 0.8368, 0.6031, 0.8109], ["O", 0.9956, 0.9489, 0.6656], ["La", 0.6374, 0.1763, 0.9376], ["N", 0.0382, 0.9875, 0.7735], ["La", 0.5382, 0.7971, 0.6217], ["O", 0.1597, 0.3157, 0.9673], ["La", 0.0548, 0.7876, 0.7566], ["O", 0.9923, 0.275, 0.7863], ["O", 0.9221, 0.3286, 0.6598], ["O", 0.0982, 0.6801, 0.647], ["O", 0.5578, 0.2945, 0.902], ["Sc", 0.612, 0.9772, 0.8773], ["La", 0.7316, 0.7673, 0.6776], ["N", 0.779, 0.9783, 0.9044], ["O", 0.4869, 0.5004, 0.9658], ["O", 0.0483, 0.437, 0.8631], ["La", 0.8768, 0.3379, 0.7515], ["La", 0.0621, 0.9732, 0.8212], ["O", 0.5163, 0.631, 0.8982], ["N", 0.3118, 0.6289, 0.8273], ["La", 0.3339, 0.8553, 0.8115], ["Sc", 0.4876, 0.1024, 0.7531], ["La", 0.9058, 0.6509, 0.616], ["O", 0.6074, 0.864, 0.7106], ["O", 0.1836, 0.4084, 0.9116], ["O", 0.6201, 0.8615, 0.8463], ["La", 0.971, 0.5949, 0.6862], ["La", 0.6788, 0.5389, 0.9366], ["O", 0.773, 0.7047, 0.7227], ["La", 0.0537, 0.8518, 0.9356], ["La", 0.5523, 0.2615, 0.8155], ["O", 0.853, 0.7701, 0.8334], ["La", 0.3675, 0.0829, 0.8819], ["O", 0.1755, 0.1022, 0.9026], ["O", 0.9738, 0.1126, 0.842], ["N", 0.3294, 0.8786, 0.7653], ["O", 0.6587, 0.2883, 0.7315], ["La", 0.0043, 0.2046, 0.886], ["O", 0.3342, 0.1778, 0.597], ["O", 0.8649, 0.3093, 0.9093], ["La", 0.4542, 0.7669, 0.9389], ["O", 0.6329, 0.1474, 0.7856], ["La", 0.3397, 0.7724, 0.7241], ["O", 0.0736, 0.7221, 0.8079], ["O", 0.1329, 0.806, 0.5936], ["La", 0.4291, 0.3762, 0.6334], ["La", 0.3038, 0.9784, 0.6216], ["O", 0.0021, 0.9998, 0.9653], ["O", 0.71, 0.8284, 0.5939], ["N", 0.8418, 0.1775, 0.9631], ["O", 0.7857, 0.5793, 0.657], ["Sc", 0.8309, 0.9993, 0.9469], ["O", 0.2162, 0.2115, 0.7189], ["La", 0.0772, 0.2993, 0.6946], ["O", 0.8226, 0.4261, 0.827], ["O", 0.6733, 0.8796, 0.7852], ["O", 0.5136, 0.6231, 0.6546], ["O", 0.6111, 0.4998, 0.8169], ["O", 0.666, 0.8303, 0.9658], ["La", 0.7997, 0.9264, 0.7447], ["O", 0.8422, 0.1552, 0.596], ["La", 0.6111, 0.4787, 0.7447], ["La", 0.0395, 0.4241, 0.947], ["O", 0.8245, 0.5543, 0.7703], ["O", 0.161, 0.3289, 0.5965], ["O", 0.7205, 0.9834, 0.6526], ["O", 0.3329, 0.1606, 0.9655], ["O", 0.4431, 0.0178, 0.7131], ["La", 0.771, 0.0731, 0.8146], ["O", 0.1942, 0.2995, 0.653], ["O", 0.4255, 0.231, 0.7716], ["O", 0.3194, 0.6614, 0.5963], ["N", 0.8659, 0.6864, 0.963], ["La", 0.7429, 0.7655, 0.8761], ["O", 0.6621, 0.3661, 0.5966], ["N", 0.6832, 0.3596, 0.964], ["O", 0.181, 0.8322, 0.9672], ["La", 0.5232, 0.653, 0.8051], ["La", 0.6702, 0.0899, 0.6928], ["La", 0.7272, 0.2348, 0.6235], ["O", 0.0105, 0.9809, 0.5951], ["La", 0.0661, 0.4701, 0.8177], ["O", 0.4169, 0.1551, 0.6552], ["La", 0.3093, 0.6154, 0.8762], ["La", 0.3129, 0.3085, 0.9348], ["O", 0.0787, 0.4885, 0.7196], ["La", 0.2058, 0.2433, 0.7638], ["La", 0.1413, 0.492, 0.6271]]}, "definitions": "The barrier for holes is the channel's valence edge less the insulator's, and that for electrons is the insulator's conduction edge less the channel's. By our own rule, the glass's valence edge passes over one filled level for every 20 anions, which in oxides usually puts it 0.2 to 0.7 eV under the highest, and with nitrogen can put it further. Its conduction edge passes over up to as many empty levels that are spread over fewer than ten atoms.", "run_times": ["r²SCAN and HSE06 on the channel's crystal (8 atoms): 8 s on 16 vCPUs (Intel Xeon).", "melt, quench and vibrations of the glass with PET-MAD, 6 runs (92 atoms): 1,493 to 1,580 s each on 4 vCPUs (AMD EPYC).", "r²SCAN relaxation of the glass in the DFT code, 6 runs (92 atoms): 249 to 747 s each on 16 vCPUs (AMD EPYC, Intel Xeon).", "levels of the glass in the DFT code, once with HSE06 and twice with dielectric-dependent PBE0, 6 runs (92 atoms): 270 to 1,005 s each on 16 vCPUs (AMD EPYC, Intel Xeon).", "melt and quench of the insulator on the channel with PET-MAD, 10 runs (271 atoms): 1,049 to 1,823 s each on 16 vCPUs (AMD EPYC).", "r²SCAN relaxation of the stack in the DFT code, 10 runs (367 atoms): 243 to 1,131 s each on 16 vCPUs (AMD EPYC, Intel Xeon)."]}